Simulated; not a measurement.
{"formula": "Ba2Cu2SbAs", "space_group": "P-6m2", "property": "orbital make-up of the electronic states", "method": {"name": "r²SCAN+rVV10, with Löwdin's projections of the states", "program": "our DFT code", "known_error": "In our tests on 61 crystals, our DFT code and VASP agreed within 0.05 eV on a centre and 1 point on a share nine times in ten, but another choice of orbitals often changes a share by 10 to 60% of itself, and typically moves a centre by 0.1 eV, or by 0.3 for an early metal's d and 0.7 for a metal's p."}, "notes": ["Our DFT code projects the states on free atoms' orbitals, made orthogonal by Löwdin's method, and our own script averages over energy, so counts and shares are approximate.", "A shell's centre is the mean energy of the middle 80% of its filled states, over all its element's atoms, and its marks are the means around their 10% and 90% points. Its count includes its share of the bonds, so a formally empty shell has one too.", "Energies are from the Fermi level, and states are counted down to −12 eV, or −17 for Ba 5p, Sb 5s, Sb 5p, As 4s and As 4p. A shell may have gaps between its marks, so its centre is a mean and needn't be a level. Weight in a distant band can pull a mark far out, and the centre too.", "Densities of states are of both spins, and are converged to about 5%, except beside narrow peaks and in dips. Those at the Fermi level are averaged over about 0.1 eV, so beside a steep edge they take in its tail.", "The rest of the states lies in shells that aren't named, such as most elements' outer s, or in no orbital, as between the atoms. Most metals' empty p shells aren't projected on, so their neighbours' counts and shares take in part of that weight.", "The empty d shell of Ba is projected on for the shares, and not for the counts.", "The d shell of Ba is wide enough to take in part of the neighbours' states, so its weight at the Fermi level can be too high.", "These states are calculated without spin–orbit coupling, which would split Ba 5p and Sb 5p."], "structure": {"cell": {"a": 4.45, "c": 9.359}, "sites": [["Ba", "2g", 0, 0, 0.2398], ["Cu", "1c", "1/3", "2/3", 0], ["Cu", "1f", "2/3", "1/3", 0.5], ["Sb", "1d", "1/3", "2/3", 0.5], ["As", "1e", "2/3", "1/3", 0]], "relaxed_in": "r²SCAN+rVV10", "starting_structure": "a calculated one from the Open Quantum Materials Database"}, "values": {"filled_shells": {"Ba 5p": {"electrons_per_atom": 6.0, "centre_eV": -13.95, "lower_mark_eV": -14.2, "upper_mark_eV": -13.3}, "Cu 3d": {"electrons_per_atom": 9.8, "centre_eV": -3.11, "lower_mark_eV": -3.8, "upper_mark_eV": -2.2}, "Sb 5s": {"electrons_per_atom": 1.7, "centre_eV": -9.51, "lower_mark_eV": -10.3, "upper_mark_eV": -6.7}, "Sb 5p": {"electrons_per_atom": 4.7, "centre_eV": -2.6, "lower_mark_eV": -4.7, "upper_mark_eV": -1.1}, "As 4s": {"electrons_per_atom": 1.8, "centre_eV": -10.81, "lower_mark_eV": -11.9, "upper_mark_eV": -8.9}, "As 4p": {"electrons_per_atom": 4.7, "centre_eV": -2.82, "lower_mark_eV": -4.7, "upper_mark_eV": -1.4}}, "states_at_the_fermi_level_per_eV_per_atom": 0.11, "mean_states_per_eV_per_atom_in_ranges_from_the_fermi_level": {"−1.5 to 0 eV": 0.33, "−0.3 to 0 eV": 0.078, "0 to 0.3 eV": 0.17, "0 to 1.5 eV": 0.44}, "shares_at_the_fermi_level_percent": {"Ba 5d": 54, "Sb 5p": 22, "Cu 3d": 8, "As 4p": 4, "the rest": 11}, "states_at_the_fermi_level_per_eV_per_atom_of_its_element": {"Ba 5d": 0.18, "Cu 3d": 0.029, "Sb 5s": 0.001, "Sb 5p": 0.15, "As 4s": 0.0, "As 4p": 0.027}}, "ground_state": {"method": "r²SCAN+rVV10", "program": "our DFT code", "energy_above_hull_meV_per_atom": 17, "magnetic_order": "none"}, "notes_on_the_results": {"notes": ["Within 1.5 eV of the Fermi level the density of states, per eV and atom and averaged over about 0.1 eV, is highest (1.07) at the lower end of that range. Within 1.5 eV of the Fermi level it is lowest (0.074) at −0.15 eV."]}, "run_times": {"this_property": ["Our DFT code, r²SCAN+rVV10 single point with density of states, 2 runs (6 atoms, 324 k-points, 2,023-point k-mesh for the density of states): 71 s each on 4 vCPUs (AMD EPYC).", "Of these, the runs added for the analysis of the shells (methods run: r²SCAN+rVV10) used 4.7 vCPU-minutes.", "Of these, the runs added for the analysis of the Fermi level (methods run: r²SCAN+rVV10) used 4.7 vCPU-minutes.", "A calculation may also rest on runs that weren't added for it."]}}